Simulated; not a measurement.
{"formula": "Ag5(PO4)Se", "space_group": "P4/nmm", "property": "Seebeck coefficient against doping and temperature", "of": {"carriers": "electrons"}, "method": {"name": "Boltzmann equation at a constant relaxation time, on r²SCAN's bands with spin–orbit coupling", "program": "The DFT code and BoltzTraP2 26.3.1", "known_error": "In our tests on 18 doped crystals with gaps under 1 eV in r²SCAN, it missed 76 measured coefficients by 24 μV/K in the median, and nine in ten by under 100."}, "notes": ["BoltzTraP2 interpolated the bands from 236 k-points that symmetry leaves distinct, and misses further points near the edges by about 1 meV.", "Each mass is that of one parabolic band with as many electrons and the same conductivity or Seebeck coefficient. Those are of the electrons alone, and count the undoped crystal's own among them.", "The values without an axis are for grains of all orientations side by side.", "While one sign of carrier conducts, the coefficient depends on how the relaxation time changes with energy, and not on its length. The second set of values has scattering in proportion to the density of states, which in doped crystals missed measurements by more, nearly always falling short, and sometimes had the wrong sign.", "The highest power factor is sought among the dopings of 10¹⁷ to 10²¹ per cm³ that give the coefficient the carriers' own sign, and leave the Fermi level within 0.5 eV of the gap.", "Doping only moves the Fermi level in the static crystal's bands, which is crude at 10²¹ per cm³. Phonon drag and polarons are left out, and whether the crystal can be so doped or so heated isn't calculated.", "The remaining notes are on the crystal's structure and ground state.", "r²SCAN puts Cu's and Ag's filled d levels too high, so such a compound's gap is typically 0.8 to 1.5 eV too narrow, and can close."], "caution": "Some of these results are doubtful; see the notes after them.", "structure": {"origin_choice": 2, "cell": {"a": 6.872, "c": 7.29}, "sites": [["Ag", "2c", 0.25, 0.25, 0.0308], ["Ag", "8j", 0.032, 0.032, 0.3053], ["P", "2a", 0.75, 0.25, 0], ["O", "8i", 0.25, 0.5656, 0.8775], ["Se", "2c", 0.25, 0.25, 0.5082]], "relaxed_in": "r²SCAN", "starting_structure": "a calculated one from the Materials Project"}, "values": {"net_doping_per_cm3": [1e+18, 1e+19, 1e+20, 1e+21], "seebeck_coefficient_microvolt_per_K": {"300 K": [-335, -154, -46, null], "600 K": [-417, -239, -91, null], "900 K": [-177, -277, -130, null]}, "seebeck_coefficient_with_scattering_by_density_of_states_microvolt_per_K": {"300 K": [-279, -108, -18, null], "600 K": [-367, -180, -42, null], "900 K": [-328, -226, -69, null]}, "seebeck_coefficient_by_axis_microvolt_per_K": {"a": {"300 K": [-334, -153, -46, null], "600 K": [-413, -237, -90, null], "900 K": [-126, -271, -129, null]}, "c": {"300 K": [-337, -157, -48, null], "600 K": [-427, -242, -92, null], "900 K": [-312, -289, -130, null]}}, "conductivity_over_relaxation_time_1e18_per_ohm_m_s": {"300 K": [0.091, 0.87, 6.8, null], "600 K": [0.083, 0.79, 6.6, null], "900 K": [0.23, 0.75, 6.2, null]}, "conductivity_over_relaxation_time_by_axis_1e18_per_ohm_m_s": {"a": {"300 K": [0.095, 0.91, 7.0, null], "600 K": [0.087, 0.82, 6.7, null], "900 K": [0.25, 0.78, 6.4, null]}, "c": {"300 K": [0.082, 0.79, 6.5, null], "600 K": [0.076, 0.73, 6.3, null], "900 K": [0.19, 0.7, 5.9, null]}}, "undoped_seebeck_coefficient_microvolt_per_K": {"600 K": -148, "900 K": -91}, "undoped_seebeck_coefficient_with_scattering_by_density_of_states_microvolt_per_K": {"600 K": -502, "900 K": -339}, "undoped_seebeck_coefficient_by_axis_microvolt_per_K": {"a": {"600 K": -76, "900 K": -28}, "c": {"600 K": -360, "900 K": -275}}, "undoped_conductivity_over_relaxation_time_1e18_per_ohm_m_s": {"600 K": 0.016, "900 K": 0.21}, "undoped_conductivity_over_relaxation_time_by_axis_1e18_per_ohm_m_s": {"a": {"600 K": 0.018, "900 K": 0.23}, "c": {"600 K": 0.012, "900 K": 0.16}}, "undoped_carriers_of_each_sign_per_cm3": {"600 K": 1.4e+17, "900 K": 1.9e+18}, "fermi_level_above_the_conduction_band_bottom_eV": {"300 K": [-0.03, 0.04, 0.23, null], "600 K": [-0.13, 0.0, 0.21, null], "900 K": [-0.18, -0.06, 0.19, null]}, "conductivity_mass_in_electron_masses": {"300 K": [0.31, 0.32, 0.41, null], "600 K": [0.35, 0.36, 0.43, null], "900 K": [0.39, 0.39, 0.45, null]}, "seebeck_mass_in_electron_masses": {"300 K": [0.29, 0.29, 0.34, null], "600 K": [0.31, 0.31, 0.35, null], "900 K": [0.33, 0.33, 0.36, null]}, "highest_power_factor_over_relaxation_time_1e10_W_per_m_K2_s": {"300 K": 2.1, "600 K": 5.7, "900 K": 10}, "doping_at_that_power_factor_per_cm3": {"300 K": 1e+19, "600 K": 4e+19, "900 K": 1e+20}, "seebeck_coefficient_at_that_power_factor_microvolt_per_K": {"300 K": -136, "600 K": -133, "900 K": -130}, "gap_of_these_bands_eV": 0.61}, "ground_state": {"method": "r²SCAN", "program": "dft", "energy_above_hull_meV_per_atom": 0, "magnetic_order": "none"}, "notes_on_the_results": {"notes": ["The undoped crystal's own electrons and holes change the coefficient by 10 μV/K or more up to 10¹⁸ per cm³ at 600 K and up to 10¹⁹ at 900 K, and the second set's often at heavier doping and lower temperature too. Those values hang on the gap, and on giving electrons and holes the same relaxation time. r²SCAN usually makes a gap too narrow. HSE06 gives these bands a gap of 1.34 eV.", "The bands have a gap of 0.61 eV, against a gap of 0.62 eV without spin–orbit coupling.", "Within 0.3 eV of their bottom, the conduction bands have minima at Γ (one valley).", "The undoped values hang on the gap, and the coefficient above all on the assumption that electrons and holes have the same relaxation time. At 300 K the gap is too wide for the sums to give them.", "A null Seebeck coefficient at one doping is where the Fermi level would lie over 0.5 eV beyond the gap, which wasn't calculated."]}, "run_times": {"this_property": ["r²SCAN+SOC single point with band energies, 4 runs (22 atoms, 54 k-points): from 28 s (bands at 20 k-points) to 86 s (bands at 96 k-points) on 16 vCPUs (AMD EPYC), summing to 4.2 min.", "BoltzTraP2, band interpolation and Boltzmann transport (22 atoms, 8 bands, 236 irreducible k-points): 4 s on 4 vCPUs (AMD EPYC).", "BoltzTraP2, band interpolation and search for valleys (22 atoms, 8 bands, 236 irreducible k-points): 3 s on 4 vCPUs (AMD EPYC).", "Together these used 67 vCPU-minutes."]}}